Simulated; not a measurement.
{"formula": "K2B12F12", "space_group": "C2/c", "property": "electric field gradients and quadrupole couplings", "method": {"name": "r²SCAN", "program": "dft", "known_error": "In our tests on 74 crystals, 83 quadrupole couplings of various elements lay typically 10% from the measured ones, and within 25% four times in five, though small ones can be far off."}, "notes": ["The gradients are for atoms at rest. Vzz is the tensor's principal value of largest size. A coupling is the size of eQVzz/h, for the isotope's tabulated quadrupole moment Q (Stone, IAEA, INDC(NDS)-0833, 2021). A site's number counts its element's sites in the structure's order.", "The remaining notes are on the crystal's structure and ground state.", "The gap in r²SCAN is typically 20 to 30% too narrow, by our tests."], "caution": "Some of these results are doubtful; see the notes after them.", "structure": {"cell": {"a": 8.239, "b": 14.244, "c": 11.358, "beta": 93.24}, "sites": [["K", "4a", 0, 0, 0], ["K", "4e", 0, 0.3319, 0.25], ["B", "8f", 0.0329, 0.3298, 0.901], ["B", "8f", 0.0707, 0.2285, 0.8131], ["B", "8f", 0.0709, 0.4307, 0.8124], ["B", "8f", 0.1326, 0.2669, 0.672], ["B", "8f", 0.1332, 0.3921, 0.6713], ["B", "8f", 0.1969, 0.3298, 0.8031], ["F", "8f", 0.0615, 0.3312, 0.0213], ["F", "8f", 0.1217, 0.1429, 0.8595], ["F", "8f", 0.135, 0.487, 0.3604], ["F", "8f", 0.1411, 0.1654, 0.1565], ["F", "8f", 0.2393, 0.2119, 0.6127], ["F", "8f", 0.2454, 0.4436, 0.6128]], "relaxed_in": "r²SCAN", "starting_structure": "a calculated one from the Materials Project"}, "values": {"sites": {"K1": {"Vzz_1e21_V_per_m2": -2.16, "asymmetry": 0.8, "isotope": "39K", "quadrupole_coupling_size_MHz": 3.15, "highest_NQR_line_MHz": 1.74}, "K2": {"Vzz_1e21_V_per_m2": -2.56, "asymmetry": 0.31, "isotope": "39K", "quadrupole_coupling_size_MHz": 3.73, "highest_NQR_line_MHz": 1.89}, "B1": {"Vzz_1e21_V_per_m2": 0.85, "asymmetry": 0.06, "Vzz_axis": "towards a neighbouring F", "isotope": "11B", "quadrupole_coupling_size_MHz": 0.831, "highest_NQR_line_MHz": 0.416}, "B2": {"Vzz_1e21_V_per_m2": 1.02, "asymmetry": 0.06, "Vzz_axis": "towards a neighbouring F", "isotope": "11B", "quadrupole_coupling_size_MHz": 0.998, "highest_NQR_line_MHz": 0.499}, "B3": {"Vzz_1e21_V_per_m2": 1.03, "asymmetry": 0.09, "Vzz_axis": "towards a neighbouring F", "isotope": "11B", "quadrupole_coupling_size_MHz": 1.01, "highest_NQR_line_MHz": 0.506}, "B4": {"Vzz_1e21_V_per_m2": 0.96, "asymmetry": 0.2, "Vzz_axis": "towards a neighbouring F", "isotope": "11B", "quadrupole_coupling_size_MHz": 0.945, "highest_NQR_line_MHz": 0.475}, "B5": {"Vzz_1e21_V_per_m2": 0.99, "asymmetry": 0.0, "Vzz_axis": "towards a neighbouring F", "isotope": "11B", "quadrupole_coupling_size_MHz": 0.968, "highest_NQR_line_MHz": 0.484}, "B6": {"Vzz_1e21_V_per_m2": 1.05, "asymmetry": 0.1, "Vzz_axis": "towards a neighbouring F", "isotope": "11B", "quadrupole_coupling_size_MHz": 1.03, "highest_NQR_line_MHz": 0.516}, "F1": {"Vzz_1e21_V_per_m2": 17.6, "asymmetry": 0.01}, "F2": {"Vzz_1e21_V_per_m2": 17.1, "asymmetry": 0.07}, "F3": {"Vzz_1e21_V_per_m2": 16.8, "asymmetry": 0.08}, "F4": {"Vzz_1e21_V_per_m2": 17.1, "asymmetry": 0.11}, "F5": {"Vzz_1e21_V_per_m2": 17.0, "asymmetry": 0.07}, "F6": {"Vzz_1e21_V_per_m2": 17.5, "asymmetry": 0.01}}}, "ground_state": {"method": "r²SCAN", "program": "dft", "energy_above_hull_meV_per_atom": 105, "magnetic_order": "none"}, "notes_on_the_results": {"notes": ["By Löwdin's projections, B2's p orbital along the axis of Vzz holds 0.58 electrons, and the two across it 0.78 each on average; B3's p orbital along the axis of Vzz holds 0.58 electrons, and the two across it 0.78 each on average; B6's p orbital along the axis of Vzz holds 0.58 electrons, and the two across it 0.78 each on average. These counts move charge from anions to cations, so they compare only between sites with like neighbours, and to about 0.03 electron. In our tests such counts followed large changes of a gradient, but not always those of about 10%.", "Where the asymmetry is near 1, Vzz's sign and axis say little."]}, "run_times": {"this_property": ["r²SCAN single point with electric field gradients (52 atoms, 60 k-points): 18 s on 16 vCPUs (AMD EPYC).", "r²SCAN single point (52 atoms, 60 k-points): 30 s on 16 vCPUs (AMD EPYC).", "Together these used 13 vCPU-minutes."]}}